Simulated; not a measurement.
{"formula": "MgV2O6", "space_group": "Pbcn", "property": "point defect", "of": {"defect": "Al on Mg's site"}, "method": {"name": "HSE06 supercell at one k-point, with the atoms held where r²SCAN left them after a search in PBEsol, and corrected for its size", "program": "VASP 6.6.1, with our DFT code for the band gap and the permittivities, and pydefect 0.10.1 for the correction", "known_error": "Twenty donors' levels were 0.13 eV from measured ones on average, but the eight deeper than 0.1 eV were 0.3 off and the worst 1.2."}, "notes": ["Charges from +1 to −1 were calculated, in a supercell of 144 atoms whose images lie 11.1 Å apart. There, at one mean-value k-point, away from Γ, VASP relaxed eight defect structures with PBEsol, and then, with r²SCAN, the best at each charge that the defect held. A relaxation stops, often at its first step in the second functional, once it is predicted to gain under 4 meV more in the first or 8 meV in the second, and that gain is counted. One that runs out of steps may have up to 50 meV left. The size correction (after Kumagai and Oba) uses a static permittivity of 17 to 29 by axis.", "Only the nearest neighbours are listed, so longer bonds may be left out.", "In such a compound of V, HSE06's gap may be too wide as well as too narrow, and the levels' depths err with it.", "The remaining notes are on the crystal's structure and ground state.", "A real form can lie above another if it is made at high pressure or temperature. DFT can also misrank two forms, as r²SCAN puts rutile above anatase, and hcp Co above bcc.", "In our tests on thirteen oxides of pentavalent V, the gap in r²SCAN was from 13% narrower than the measured one to 30% wider, and more often wider."], "caution": "Some of these results are doubtful; see the notes after them.", "structure": {"cell": {"a": 13.548, "b": 5.57, "c": 4.8}, "sites": [["Mg", "4c", 0, 0.1825, 0.25], ["V", "8d", 0.1624, 0.3154, 0.7452], ["O", "8d", 0.0837, 0.1219, 0.6022], ["O", "8d", 0.0986, 0.401, 0.0476], ["O", "8d", 0.2464, 0.3617, 0.4021]], "relaxed_in": "r²SCAN", "starting_structure": "a calculated one from the Materials Project"}, "values": {"host_band_gap_eV": 3.56, "stable_charges": [1, 0], "further_charges_may_be_stable": true, "transition_levels": [{"charges": "+1/0", "above_valence_band_eV": 2.42, "below_conduction_band_eV": 1.14}]}, "ground_state": {"method": "r²SCAN", "program": "our DFT code", "energy_above_hull_meV_per_atom": 21, "magnetic_order": "none"}, "notes_on_the_results": {"notes": ["VASP then ran HSE06 on two of the defect's structures and on the perfect cell, with the atoms held. Those are the states that were stable in r²SCAN or might become so, and the hybrid hasn't tested any other charge. The valence-band top is the perfect cell's highest level, moved by r²SCAN's step from its k-point to the true top, and the gap of 3.6 eV is HSE06's by our DFT code.", "As the Fermi level rises through the gap, the defect's charge goes from +1 to 0. (+1/0) lies 2.42 eV above the valence-band top and 1.14 eV below the conduction-band bottom. No negative state was found to be stable in the gap (but no starting structure put a second electron into the first one's distortion).", "Counting from the valence-band top, the study from r²SCAN's energies, in the same gap, has (+1/0) at 2.88 eV. That study's energy at a charge of 0 isn't plain r²SCAN's, whose self-interaction tends to spread a carrier. The trapped electron's energy is taken from its orbital, as calculated in the same structure without that carrier.", "At a charge of +1, it has 6 O at 1.90 to 2.00 Å, where Mg had 6 O at 2.05 to 2.16 Å. At a charge of 0, with one unpaired electron and 80% of the atoms' spin on one V, it has 6 O at 1.86 to 2.05 Å, where Mg had 6 O at 2.05 to 2.16 Å.", "At a charge of 0, HSE06 leaves a force of 1.1 eV/Å, net of any in the perfect cell, on an atom, so that state might gain up to some tenths of an eV by relaxing. With self-interaction taken out, the study in r²SCAN traps an electron 0.68 eV from the conduction-band bottom, at a charge of 0. Methods can differ by half an eV or more on such a carrier, even on one structure.", "At a charge of −1 the extra electrons spread widely from each of the search's usual starting structures that settled in PBEsol, whose conduction band lies too low. So four distorted starting structures were relaxed again at a k-point where that band lies 0.06 eV higher. None gave a settled structure with those electrons localised in the gap. A DX centre isn't ruled out.", "The remaining notes are on the crystal's structure and ground state.", "The crystal lies 21 meV per atom above another structure of this formula, one built by analogy with a form of NiV₂O₆, in space group C2/c.", "Another structure of this formula, a measured one (COD 1522587) in space group C2/m, lies 8 meV per atom below the crystal."]}, "run_times": {"this_property": ["Our DFT code, r²SCAN single point (36 atoms, 24 k-points): 20 s on 4 vCPUs (AMD EPYC).", "Our DFT code, HSE06 single point with band energies (36 atoms, 24 k-points, bands at 2 k-points): 2.7 min on 16 vCPUs (AMD EPYC).", "Our DFT code, r²SCAN single point with band energies (36 atoms, 64 k-points, bands at 4 k-points): 12 s on 16 vCPUs (AMD EPYC).", "Our DFT code, r²SCAN DFPT Γ-point phonons, permittivity and Born charges with their ground state (36 atoms, 40 k-points, further k-points of its own for the field's response): 2.1 min on 16 vCPUs (AMD EPYC).", "pydefect, finite-size charge corrections, 16 runs: 2 to 6 s each on 4 vCPUs (AMD EPYC), summing to 56 s.", "Its runs, timed or not, include those on the perfect crystal, and the semilocal search for the defect's structures."]}}